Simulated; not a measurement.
{"formula": "Mg6Ge2Si", "space_group": "Immm", "property": "quasiparticle band gap", "method": {"name": "G₀W₀ from r²SCAN, without phonons or spin–orbit coupling, but for the values that name the coupling", "program": "dft", "known_error": "In our tests on 44 semiconductors without heavy atoms, none an oxide, G₀W₀ from r²SCAN missed the measured band gap by 0.15 eV on average, and was more often too wide."}, "notes": ["For the gap with spin–orbit coupling, each band edge is moved as the coupling moves it in r²SCAN.", "The DFT code gives the quasiparticle levels, and our own scripts extrapolate them in plane waves and k-points and interpolate them onto a denser mesh of k-points.", "Coordinates of k are in the reciprocal axes of the conventional cell."], "caution": "Some of these results are doubtful; see the notes after them.", "values": {"band_gap_eV": 0.77, "gap_type": "indirect", "valence_top_at": "Γ", "conduction_bottom_at": "zone-boundary point k = (0.5, 0, 0.5)", "least_direct_gap_eV": 1.03, "least_direct_gap_at": "zone-boundary point k = (0, 0, 1)", "numerical_error_eV": 0.06, "quasiparticle_weight_at_valence_top": 0.76, "quasiparticle_weight_at_conduction_bottom": 0.78, "gap_between_the_same_states_in_r²SCAN_eV": 0.43, "gap_between_the_same_states_with_bare_exchange_eV": 4.4, "band_gap_with_spin_orbit_eV": 0.72, "least_direct_gap_with_spin_orbit_eV": 1.03}, "structure": {"cell": {"a": 4.495, "b": 6.357, "c": 13.485}, "sites": [["Mg", "4g", 0, 0.2509, 0], ["Mg", "8l", 0, 0.2495, 0.3338], ["Ge", "4i", 0, 0, 0.1667], ["Si", "2c", 0.5, 0.5, 0]], "relaxed_in": "r²SCAN", "starting_structure": "a calculated one from the Materials Project"}, "ground_state": {"method": "r²SCAN", "program": "dft", "energy_above_hull_meV_per_atom": 0, "band_gap_eV": 0.43, "magnetic_order": "none"}, "notes_on_the_results": {"notes": ["Those differ slightly, which adds to the error of any difference between the runs, and can by itself fail a check.", "On 72 k-points, with the screening and the empty bands cut off at 100 eV, G₀W₀'s gap is an unconverged 0.58 eV. Extrapolating the mesh, from 36 and 72 points, changes that by +0.03 eV. Extrapolating the basis, by runs with harder PAW files and cutoffs of up to 260 eV on a coarser mesh, and by a remainder that is fitted to higher cutoffs in small cells, changes it by +0.16 eV. The numerical error is about ±0.06 eV, mostly from the basis."]}, "run_times": {"this_property": ["G₀W₀@r²SCAN quasiparticle energies with their ground state, 2 runs (9 atoms, 483 bands, 100 eV screening cutoff): 17 s (4 k-points) and 34 s (36 k-points) on 4 vCPUs (Intel Xeon).", "G₀W₀@r²SCAN quasiparticle energies with their ground state (9 atoms, 72 k-points, 483 bands, 100 eV screening cutoff): 28 s on 16 vCPUs (Intel Xeon).", "G₀W₀@r²SCAN quasiparticle energies with their ground state, 3 runs (9 atoms, 4 k-points): from 58 s (517 bands, 105 eV screening cutoff) to 25 min (1,880 bands, 260 eV screening cutoff) on 4 vCPUs (Intel Xeon), summing to 29 min.", "r²SCAN single point with band energies (9 atoms, 135 k-points, bands at 16 k-points): 9 s on 4 vCPUs (Intel Xeon).", "r²SCAN+SOC single point with band energies (9 atoms, 72 k-points, with a search for the band edges over many further k-points): 8 s on 16 vCPUs (Intel Xeon).", "Together these used 2.1 vCPU-hours."]}}